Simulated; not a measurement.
{"fragment": "SiH3SiHSiH3", "formula": "Si3H7", "covered_by": "Co*, 24 in the cell, or 20.5 a nm²", "face": "CoSi(100)", "about": "Part of a network of reactions for the thermal atomic layer deposition of CoSi on itself. The slab was cut from the crystal at rev-vdW-DF2's lattice (a = 4.419 Å), and is 7.5 Å thick, with its lowest 50% of atoms held and Co and Si outermost. In rev-vdW-DF2 it had the lowest surface energy, by only 1 to 3%, of 29 endings of 6 low-index faces that aren't polar, each in its smallest cell, at chemical potentials midway between those of the film's equilibria with its two neighbouring solids. In rev-vdW-DF2's tests of this slab with Cl, CO and an adatom, a finer k-mesh than the energies' moved an energy of adsorption by up to 0.008 eV (0.5%), a wider cell (where the site was the same) by 0.005 eV (0.3%), and more held layers by 0.01 eV (0.7%), where the percentages are of those energies' mean size. The clean slab has no moment in rev-vdW-DF2, but r²SCAN+rVV10 has a magnetic state that is 20 meV an atom lower, which isn't used.", "method": "Plane-wave PAW DFT in our DFT code. rev-vdW-DF2 made the structures and vibrations, from starts that learned potentials proposed, and r²SCAN+rVV10, optB88-vdW and RPBE are single points on those structures. optB88-vdW is close kin to rev-vdW-DF2, so their agreement shows little. RPBE has no dispersion, so it binds large fragments too weakly, to the slab and to each other. A star marks what is adsorbed. Energies are electronic, with no zero-point energy unless they say so. PET-MAD ran with D3 dispersion. The slab is Co48Si48, with its lowest 48 atoms held, in a cell of 1.17 nm² by 25 Å, with a dipole correction. Its k-mesh is 2×2 shifted for structures and 3×3 for energies, which are extrapolated from a Gaussian smearing of 0.2 eV. Each energy had a search for lower electronic states. rev-vdW-DF2's also tested for a magnet, and the other methods have spin only where it found one. In a bond or a structure the slab's atoms are marked (s) and the layer's (l), and z is from the slab's highest atom under the layer alone. Atoms count as bonded within 1.22 times the sum of their covalent radii plus 0.1 Å, and hollows of different stacking aren't told apart. The layer serves as the surface. Its atoms stay near their places in the lowest arrangement found in which all touch the slab, and none of the slab's moves by over about 1.8 Å. Each energy is taken against that layer alone. Whatever the equation names is added to the whole layer. Whether such a layer would form, or last at a process's temperature, isn't tested here.", "the_layer_alone_in_rev-vdW-DF2": {"copies_by_their_bonds": {"Co to 1 Co and 1 Si": 12, "Co to 2 Co and 3 Si": 6, "Co to 3 Co and 2 Si": 6}, "contacts_of_bonding_length_between_copies": {"Co–Co": 72}}, "known_errors": ["Against 9 binding energies of H, O and small molecules on Ru, Rh and Ir, derived from measurements, the mean absolute error was 0.33 eV (29% of the mean size) in rev-vdW-DF2, 0.49 (43%) in r²SCAN+rVV10, 0.33 (29%) in optB88-vdW and 0.29 (25%) in RPBE. In rev-vdW-DF2, all of them were too strong. RPBE's error is mostly that of NH₃ and two alkanes, which it binds too weakly or not at all. In rev-vdW-DF2, 7 differences between them of over 0.2 eV (0.61 on average) were 25% off, and 100% had the right sign. So rev-vdW-DF2 missed our pass mark (0.2 eV and 25%, with differences under 50% off and 85% right in sign). Trends between faces are barely tested. No measured case had a halogen, a precursor or a large ligand, or was on Mo or a compound.", "That check is of clean faces. Among spectators only two values were checked, water's binding among O on Ru and CO's barrier to burning among O on Rh (with 0.44 of a layer, against the measured 0.5), and the mean absolute error was 0.18 eV (20% of the mean size) in rev-vdW-DF2, 0.33 (37%) in r²SCAN+rVV10, 0.18 (21%) in optB88-vdW and 0.27 (30%) in RPBE. These are too few for a pass.", "A lower arrangement may exist. A fragment that is no step's reactant has seldom had such a start.", "Of 161 random states and tops on covered faces, a search twice as long from another seed found one lower by over 0.1 eV for 29 (18%), by 1.12 eV at most, and only a higher one for 25. It found one for 1 of the 2 that had none.", "In 14 random cases with no spin in the narrower cells, VASP's r²SCAN+rVV10 gave the saddles' heights over their two ends within 0.008 eV of this program's on average (1.0% of their mean size), and 0.04 eV at worst."], "search": "The learned potential PET-MAD relaxed 112 starts, and then 64 changes to the lowest. Another learned potential relaxed the lowest again, with more starts. DFT relaxed 1 of the proposed structures.", "outcome": "No minimum was found in which it and the layer both stay whole. In rev-vdW-DF2 the lowest of the starts that broke gave SiH3SiHSiH* + 2 H*.", "run_times": ["a search for a fragment's layers with the learned potential PET-MAD (124 atoms): 4,373 s on 16 vCPUs (AMD EPYC).", "anneals by molecular dynamics, and relaxations with a learned potential, and not DFT (120 atoms): 119 s on one shared H100.", "relaxations with a learned potential, and not DFT, 2 runs (120 to 130 atoms): 2 to 32 s each on one shared H100.", "rev-vdW-DF2 relaxation of a slab in our DFT code, 5 runs (120 to 130 atoms): 285 to 791 s each on 16 vCPUs (AMD EPYC).", "rev-vdW-DF2 single point on a slab in our DFT code, with a search for lower electronic states, 2 runs (120 atoms): 233 to 279 s each on 32 vCPUs (AMD EPYC).", "a search for a fragment's poses with the learned potential PET-MAD (130 atoms): 1,787 s on 16 vCPUs (AMD EPYC).", "r²SCAN+rVV10 single point on a slab in our DFT code, with a search for lower electronic states (120 atoms): 279 s on 16 vCPUs (AMD EPYC).", "rev-vdW-DF2 single point on a slab in our DFT code, with a search for lower electronic states, 2 runs (120 atoms): 121 to 205 s each on 16 vCPUs (AMD EPYC).", "optB88-vdW single point on a slab in our DFT code, with a search for lower electronic states (120 atoms): 328 s on 32 vCPUs (Intel Xeon).", "RPBE single point on a slab in our DFT code, with a search for lower electronic states (120 atoms): 1,202 s on 32 vCPUs (Intel Xeon)."]}